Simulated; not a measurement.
{"formula": "RbNbO3", "space_group": "Amm2", "property": "spontaneous polarisation and its reversal", "method": {"name": "r²SCAN, by the Berry phase along a path from a relaxed non-polar structure, at 0 K", "program": "The DFT code, with our own scripts for that structure, the path, the branch and the barrier", "known_error": "In our tests on 22 ferroelectric phases, the polarisation at 0 K was typically 28% from the one measured at finite temperature and usually too high, by half or more in all five with barriers under 5 meV per atom. At worst it was 6.6 times the measured one in SrBi₂Ta₂O₉ and 3.5 times in Sn₂P₂S₆, or 1.9 and 2.3 times other published values, which we took up only after seeing those misses. No measurement tests the barrier or the field."}, "notes": ["The polarisation is the change from the reference, a non-polar structure halfway to the reversed crystal, on the one branch that the Berry phase follows over 5 points of a path from there to the crystal, which are interpolated and not relaxed. It is the charge that this route carries, and one that moves other atoms, or turns whole molecules, can give another size or the opposite sign.", "The reference was relaxed with its symmetry held, and is given with its own axes, origin and order of sites.", "The shifts of the crystal's sites run from the reference to the crystal, and are measured from the mean of the O atoms.", "The reference is the top of the path. Another route could be easier.", "The ideal field comes from the path's steepest slope of the energy against the polarisation, with the whole crystal turning over at once. Real crystals switch at far lower fields, by moving the walls between domains, if they don't break down first.", "References were sought only in the crystal's primitive cell. An antipolar order that needs a larger cell wasn't tried, and could lie far lower, even below the crystal.", "The remaining notes are on the crystal's structure and ground state.", "The measured crystal that matches it was made under high pressure, and may be only metastable at normal pressure.", "A real form can lie above another if it is made at high pressure or temperature. DFT can also misrank two forms, as r²SCAN puts rutile above anatase, and hcp Co above bcc.", "The gap in r²SCAN is typically 20 to 30% too narrow, by our tests."], "caution": "The crystal's structure or ground state is in some doubt; see the notes after the results.", "structure": {"cell": {"a": 3.981, "b": 5.865, "c": 5.907}, "sites": [["Rb", "2a", 0, 0, 0], ["Nb", "2b", 0.5, 0, 0.4781], ["O", "2a", 0, 0, 0.5239], ["O", "4e", 0.5, 0.2395, 0.2741]], "relaxed_in": "r²SCAN", "starting_structure": "a measured one from the Crystallography Open Database"}, "values": {"spontaneous_polarisation_μC_per_cm2": 59.3, "switching_barrier_upper_bound_meV_per_atom": 23.7, "polar_well_depth_upper_bound_meV_per_atom": 23.7, "ideal_switching_field_upper_bound_MV_per_cm": 7.2, "its_components_along_the_axes_μC_per_cm2": {"c": -59.3}, "quanta_between_branches_μC_per_cm2": {"c": 137}, "shifts_along_the_polarisation_Å": {"Rb": 0.14, "Nb": 0.27, "O1": 0.0, "O2": 0.0}, "reference_band_gap_eV": 1.86, "reference_energy_above_the_crystal_meV_per_atom": 23.7, "reference_structure": {"space_group": "Pm-3m", "cell": {"a": 4.04}, "sites": [["Rb", "1a", 0, 0, 0], ["Nb", "1b", 0.5, 0.5, 0.5], ["O", "3c", 0, 0.5, 0.5]]}}, "ground_state": {"method": "r²SCAN", "program": "dft", "energy_above_hull_meV_per_atom": 28, "magnetic_order": "none"}, "notes_on_the_results": {"notes": ["The path has a gap at every point that was calculated.", "The remaining notes are on the crystal's structure and ground state.", "The crystal lies 28 meV per atom above another structure of this formula, a measured one (COD 1530739) in space group P-1."]}, "run_times": {"this_property": ["r²SCAN relaxation (5 atoms, 128 k-points, 6 steps): 13 s on 4 vCPUs (Intel Xeon).", "r²SCAN single point (5 atoms, 9×9×9 k-mesh): 10 s on 4 vCPUs (Intel Xeon).", "r²SCAN single point with band energies, 2 runs (5 atoms, 128 k-points): 5 s (bands at 4 k-points) and 9 s (bands at 45 k-points) on 4 vCPUs (Intel Xeon).", "r²SCAN single point with Berry-phase polarisation, 5 runs (5 atoms, 9×9×9 k-mesh): 7 to 36 s each on 4 vCPUs (Intel Xeon), summing to 1.8 min.", "Together these used 9.5 vCPU-minutes."]}}